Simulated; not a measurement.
{"formula": "PtI2Cl2", "space_group": "Cmmm", "property": "relaxed structure and formation energy", "method": {"name": "r²SCAN+rVV10", "program": "dft", "known_error": "On crystals of molecules or chains in our tests, it missed measured formation enthalpies by 0.07 eV per atom and volumes by 3% on average. Its competing phases and elements may have used any of our builds. Put on one zero, their energies agreed within 0.13 meV per atom in nine of ten, but about one magnetic run in fifty ended in another state."}, "notes": ["A learned potential took the relaxation's first steps, and DFT finished it. No distortion of lower symmetry was looked for, except any that an order of spins or orbitals brings, so the crystal may be unstable against one.", "The values with spin–orbit coupling rest on a further run, with no atom moved. All the others leave it out.", "The hull is built from a list of measured and predicted phases of these elements, in the same method. Most of those were relaxed by a learned potential and then loosely by DFT, which in a few left the potential's cell as it was.", "In our tests the cohesive energies of 22 transition metals missed by 0.4 eV per atom on average, and a compound carries its elements' errors in proportion.", "The formation energy is relative to fcc Pt, solid I₂ and Cl₂ molecules.", "Our list of phases has no other structure of this formula, so none was compared."], "caution": "Some of these results are doubtful; see the notes after them.", "structure": {"cell": {"a": 8.014, "b": 8.788, "c": 3.946}, "sites": [["Pt", "2a", 0, 0, 0], ["I", "4j", 0, 0.2055, 0.5], ["Cl", "4g", 0.2924, 0, 0]], "relaxed_in": "r²SCAN+rVV10", "before_relaxation": {"source": "a guess, made by putting other elements into another crystal's structure, and relaxing or resizing it with learned potentials", "space_group": "Cmmm", "cell": {"a": 8.124, "b": 9.079, "c": 3.918}, "sites": [["Pt", "2a", 0, 0, 0], ["I", "4j", 0, 0.2012, 0.5], ["Cl", "4g", 0.2884, 0, 0]]}}, "values": {"formation_energy_eV_per_atom": -0.451, "energy_above_hull_meV_per_atom": 0, "cohesive_energy_eV_per_atom": 2.78, "band_gap_eV": 0.47, "gap_is_direct": false, "least_direct_gap_eV": 0.59, "density_g_per_cm3": 6.21, "volume_Å3_per_atom": 27.79, "magnetic_order": "none", "formation_energy_with_spin_orbit_eV_per_atom": -0.449, "band_gap_with_spin_orbit_eV": 0.52, "least_direct_gap_with_spin_orbit_eV": 0.65, "dimensions_of_bonding": 1, "is_polar": false, "nearest_neighbours_Å": {"Pt–Cl": 2.34, "Pt–I": 2.67}, "neighbours": {"Pt": "2 Cl at 2.34 Å (180° apart) and 4 I at 2.67 Å [PtCl₂I₄ octahedron, angles 85 to 95°]", "I": "2 Pt at 2.67 Å (95° apart)", "Cl": "1 Pt at 2.34 Å"}, "shortest_distances_of_other_pairs_Å": {"Pt–Pt": 3.95}, "lowest_mixture_of_other_formulas": [{"formula": "PtICl3", "space_group": "C2/m", "share_of_atoms": 0.667, "formation_energy_eV_per_atom": -0.553, "structure_is_by_analogy": true}, {"formula": "PtI4", "space_group": "Pbca", "share_of_atoms": 0.333, "formation_energy_eV_per_atom": -0.167, "structure_is_from": "the Materials Project"}], "energy_above_that_mixture_meV_per_atom": -27}, "notes_on_the_results": {"notes": ["With a gap as narrow as this crystal's, r²SCAN+rVV10 can put the wrong valley lowest, as it does in Ge.", "Through its 4 I and 2 Cl, Pt shares edges with 2 Pt.", "The strongest bonds, judged by their lengths, form chains, and the shortest contact between those is Cl–Cl at 3.33 Å.", "The relaxed crystal is itself among the listed phases, one built by analogy with a form of PtI₂Br₂.", "No moments survive from a start with parallel spins.", "The band gap is indirect, from the zone-boundary point k = (0, 1, 0) to a point near k = (0, 0.49, 0.23). The least direct gap lies at the zone-boundary point k = (0, 0, 0.5). Here k is in the reciprocal axes of the conventional cell.", "Spin–orbit coupling changes the gap by at most a third, and on average narrows the direct gaps by under a third of the least one, so the bands are taken not to be inverted by it.", "In r²SCAN+rVV10, a gap as narrow as this crystal's is often half the real one, or less."]}, "run_times": {"relaxation_and_ground_state": ["The learned potential PET-MAD, first guess at the structure, which DFT may not use (5 atoms): 19 s on 4 vCPUs (Intel Xeon).", "r²SCAN+rVV10 single point, 3 runs (5 atoms): from 6 s (90 k-points) to 11 s (384 k-points) on 4 vCPUs, summing to 24 s.", "r²SCAN+rVV10 relaxation (5 atoms, 128 k-points, 7 steps): 14 s on 4 vCPUs (Intel Xeon).", "r²SCAN+rVV10 relaxation (5 atoms, 300 k-points, 4 steps): 9 s on 16 vCPUs (AMD EPYC).", "r²SCAN+rVV10 single point with band energies, 3 runs (5 atoms, 168 k-points): from 7 s (bands at 23 k-points) to 12 s (bands at 168 k-points) on 4 vCPUs, summing to 28 s.", "r²SCAN+rVV10+SOC single point with band energies (5 atoms, 90 k-points, bands at 11 k-points): 9 s on 4 vCPUs (AMD EPYC).", "r²SCAN+rVV10+SOC single point with band energies (5 atoms, 90 k-points, with a search for the band edges over many further k-points): 11 s on 16 vCPUs (AMD EPYC).", "Together these used 12 vCPU-minutes."]}}